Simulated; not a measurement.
{"formula": "SrGaOsO5", "space_group": "C2/c", "property": "altermagnetism and spin splitting", "method": {"name": "r²SCAN", "program": "dft", "known_error": "Its classing of a given order agreed with a second analysis for all 137 antiferromagnets in our tests, so it is as sure as the calculated order and structure."}, "notes": ["The values leave out spin–orbit coupling.", "The remaining notes are on the crystal's structure and ground state.", "With spin–orbit coupling a gap in r²SCAN is usually too narrow, so it needn't be nearer the real one than the gap without.", "The magnetic orders were compared without spin–orbit coupling, which is strong on Os, and can change which is lowest.", "r²SCAN can choose the wrong magnetic order, or give one to a crystal that really has none."], "caution": "The crystal's structure or ground state is in some doubt; see the notes after the results.", "structure": {"cell": {"a": 6.808, "b": 9.193, "c": 7.308, "beta": 113.89}, "sites": [["Sr", "4e", 0, 0.3337, 0.25], ["Ga", "4e", 0, 0.6909, 0.25], ["Os", "4a", 0, 0, 0], ["O", "4e", 0, 0.0562, 0.25], ["O", "8f", 0.0995, 0.1998, 0.5952], ["O", "8f", 0.199, 0.4372, 0.9218]], "relaxed_in": "r²SCAN", "starting_structure": "a calculated one from the Alexandria database"}, "values": {"is_altermagnet": false, "largest_spin_moment_within_a_sphere_μB": 1.17, "best_other_order_less_best_altermagnet_meV_per_magnetic_atom": -19}, "ground_state": {"method": "r²SCAN", "program": "dft", "energy_above_hull_meV_per_atom": 0, "magnetic_order": "antiferromagnetic"}, "notes_on_the_results": {"notes": ["In the calculated order, spins are opposed in all of the Os–Os pairs at 3.65 Å. The real crystal's pattern can be another.", "It isn't an altermagnet, since a translation takes one spin's atoms to the other's, which makes the two spins' bands the same at every k-point. Of the orders that were searched, the best altermagnet lies 19 meV per Os higher. That compares the best order of each sort on the structure and k-points of the search's rougher runs, and so leaves out what each gains by relaxing.", "The remaining notes are on the crystal's structure and ground state.", "The ground state's band edges weren't searched for again with spin–orbit coupling, so its gap with that may be too wide.", "Without a U, the gap in r²SCAN of a compound with moments on an open d shell can be several times too narrow."]}}